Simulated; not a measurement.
{"series": "Wet etching by HF, with 3 further water molecules: SiH₂(OH) bound to a larger piece of Si or SiGe", "what_changes": "the group that leaves", "about": "These values are gathered from the members' own records, and the series may have further members that aren't given here. A pair of members is compared in the methods that have both. The methods disagree on it if two put it in opposite orders, each by more than any stated margin, and it's otherwise too close to tell if one is within that margin. Signs are counted likewise. A percentage is null where the mean size is within the margin. Agreement between methods doesn't show that they're right.", "quantities": [{"quantity": "the free-energy barrier at 25 °C, in kJ/mol, as the largest rise from the separate reactants, their complex or an intermediate", "methods_and_checks": ["Each cluster is a free molecule, whose name gives the bond that breaks after a dash, or as atoms 1 and 2 of its SMILES, and one step's rate isn't a film's etch rate. The functionals' values are def2-TZVPD single points by PySCF 2.15.1, in SMD water unless another continuum is named, on B3LYP-D4's structures, which a learned potential proposed, and with B3LYP-D4's vibrations. Any CCSD(T) is Psi4 1.11's DLPNO, with MP2's correction to the basis limit and ωB97M-V's solvation. The separate reactants are the cluster alone, and the etchant with its waters, each at 1 mol/L but for water, which is pure. Every method's barrier is along the path whose top is the lowest found by ωB97M-V, though it may start from a minimum beside that path, and every method's highest free energy is on that same path, which needn't be the lowest by the other methods. These calculations missed their check against measurements. ωB97M-V's barriers are 13 kJ/mol (17%) off on average for molecules in water, and order 49 of 53 clearly different pairs rightly, but its differences are about as far off as the measured ones are large. Against films' etch rates it's 27 kJ/mol (30%) off for Si, Ge and their compounds, and 44 (54%) too low for metals' oxides. It orders only 24 of 35 clear pairs of films rightly, and wrongly makes nitride faster than silica in dilute HF, and Ge slower than Si in H₂O₂."], "members": [{"member": "SiH₂(OH)–SiH₃", "note": "Associative.", "ωB97M-V": 82.5, "PBE0-D3(BJ)": 83.7, "r²SCAN-D4": 77.9, "LC-ωPBE-D3(BJ)": 99.1, "CCSD(T)": 94.9, "ωB97M-V in C-PCM": 92.2}, {"member": "SiH₂(OH)–SiH₂SiH₃", "note": "Associative.", "ωB97M-V": 74.8, "PBE0-D3(BJ)": 77.9, "r²SCAN-D4": 72.2, "LC-ωPBE-D3(BJ)": 94.1, "CCSD(T)": 86.7, "ωB97M-V in C-PCM": 84.2}, {"member": "SiH₂(OH)–SiH(SiH₃)₂", "note": "Associative.", "ωB97M-V": 64.8, "PBE0-D3(BJ)": 70.9, "r²SCAN-D4": 67.9, "LC-ωPBE-D3(BJ)": 88.8, "CCSD(T)": 75.0, "ωB97M-V in C-PCM": 77.1}, {"member": "SiH₂(OH)–Si(SiH₃)₃", "note": "Associative. Its record lists a doubt.", "ωB97M-V": 52.6, "PBE0-D3(BJ)": 53.3, "r²SCAN-D4": 50.5, "LC-ωPBE-D3(BJ)": 68.9, "ωB97M-V in C-PCM": 65.3}, {"member": "SiH₂(OH)–Si(SiH₃)₂GeH₃", "note": "Associative.", "ωB97M-V": 53.6, "PBE0-D3(BJ)": 60.5, "r²SCAN-D4": 57.4, "LC-ωPBE-D3(BJ)": 78.6, "ωB97M-V in C-PCM": 66.1}, {"member": "SiH₂(OH)–Si(SiH₃)(GeH₃)₂", "note": "Associative.", "ωB97M-V": 59.5, "PBE0-D3(BJ)": 66.6, "r²SCAN-D4": 63.0, "LC-ωPBE-D3(BJ)": 85.8, "ωB97M-V in C-PCM": 67.9}, {"member": "SiH₂(OH)–Si(GeH₃)₃", "note": "Associative.", "ωB97M-V": 61.5, "PBE0-D3(BJ)": 66.2, "r²SCAN-D4": 65.2, "LC-ωPBE-D3(BJ)": 85.9, "ωB97M-V in C-PCM": 72.8}, {"member": "SiH₂(OH)–Ge(SiH₃)₃", "note": "Associative. Its record lists a doubt.", "ωB97M-V": 53.2, "PBE0-D3(BJ)": 54.2, "r²SCAN-D4": 48.0, "LC-ωPBE-D3(BJ)": 65.5, "ωB97M-V in C-PCM": 66.2}, {"member": "SiH₂(OH)–Ge(GeH₃)₃", "note": "Associative.", "ωB97M-V": 54.6, "PBE0-D3(BJ)": 55.5, "r²SCAN-D4": 49.2, "LC-ωPBE-D3(BJ)": 72.2, "ωB97M-V in C-PCM": 69.8}], "agreement": {"margin": 4.0, "all methods": {"on_each_member's_sign": {"agree": 9, "disagree": 0}, "on_each_pair's_order": {"agree": 22, "disagree": 0, "too_close_to_tell": 14}}, "PBE0-D3(BJ) against ωB97M-V": {"on_each_member's_sign": {"agree": 9, "disagree": 0}, "on_each_pair's_order": {"agree": 28, "disagree": 0, "too_close_to_tell": 8}, "mean_difference": 3.52, "mean_absolute_difference_as_percent_of_the_mean_size": 5.7, "mean_absolute_difference_in_changes_between_members_as_percent_of_their_mean_size": 26.8}, "r²SCAN-D4 against ωB97M-V": {"on_each_member's_sign": {"agree": 9, "disagree": 0}, "on_each_pair's_order": {"agree": 28, "disagree": 0, "too_close_to_tell": 8}, "mean_difference": -0.644, "mean_absolute_difference_as_percent_of_the_mean_size": 6.1, "mean_absolute_difference_in_changes_between_members_as_percent_of_their_mean_size": 40.0}, "LC-ωPBE-D3(BJ) against ωB97M-V": {"on_each_member's_sign": {"agree": 9, "disagree": 0}, "on_each_pair's_order": {"agree": 27, "disagree": 0, "too_close_to_tell": 9}, "mean_difference": 20.2, "mean_absolute_difference_as_percent_of_the_mean_size": 32.6, "mean_absolute_difference_in_changes_between_members_as_percent_of_their_mean_size": 48.7}, "ωB97M-V in C-PCM against ωB97M-V": {"on_each_member's_sign": {"agree": 9, "disagree": 0}, "on_each_pair's_order": {"agree": 23, "disagree": 0, "too_close_to_tell": 13}, "mean_difference": 11.6, "mean_absolute_difference_as_percent_of_the_mean_size": 18.8, "mean_absolute_difference_in_changes_between_members_as_percent_of_their_mean_size": 21.2}, "CCSD(T) against ωB97M-V": {"on_each_member's_sign": {"agree": 3, "disagree": 0}, "on_each_pair's_order": {"agree": 3, "disagree": 0}, "mean_difference": 11.5, "mean_absolute_difference_as_percent_of_the_mean_size": 15.5, "mean_absolute_difference_in_changes_between_members_as_percent_of_their_mean_size": 12.4}}}, {"quantity": "the path's highest free energy above the separate reactants at 25 °C, in kJ/mol", "methods_and_checks": ["Each cluster is a free molecule, whose name gives the bond that breaks after a dash, or as atoms 1 and 2 of its SMILES, and one step's rate isn't a film's etch rate. The functionals' values are def2-TZVPD single points by PySCF 2.15.1, in SMD water unless another continuum is named, on B3LYP-D4's structures, which a learned potential proposed, and with B3LYP-D4's vibrations. Any CCSD(T) is Psi4 1.11's DLPNO, with MP2's correction to the basis limit and ωB97M-V's solvation. The separate reactants are the cluster alone, and the etchant with its waters, each at 1 mol/L but for water, which is pure. Every method's barrier is along the path whose top is the lowest found by ωB97M-V, though it may start from a minimum beside that path, and every method's highest free energy is on that same path, which needn't be the lowest by the other methods. These calculations missed their check against measurements. ωB97M-V's barriers are 13 kJ/mol (17%) off on average for molecules in water, and order 49 of 53 clearly different pairs rightly, but its differences are about as far off as the measured ones are large. Against films' etch rates it's 27 kJ/mol (30%) off for Si, Ge and their compounds, and 44 (54%) too low for metals' oxides. It orders only 24 of 35 clear pairs of films rightly, and wrongly makes nitride faster than silica in dilute HF, and Ge slower than Si in H₂O₂."], "members": [{"member": "SiH₂(OH)–SiH₃", "ωB97M-V": 82.5, "PBE0-D3(BJ)": 83.7, "r²SCAN-D4": 77.9, "LC-ωPBE-D3(BJ)": 99.1, "CCSD(T)": 94.9, "ωB97M-V in C-PCM": 92.2}, {"member": "SiH₂(OH)–SiH₂SiH₃", "ωB97M-V": 74.8, "PBE0-D3(BJ)": 77.9, "r²SCAN-D4": 72.2, "LC-ωPBE-D3(BJ)": 94.1, "CCSD(T)": 86.7, "ωB97M-V in C-PCM": 84.2}, {"member": "SiH₂(OH)–SiH(SiH₃)₂", "ωB97M-V": 64.8, "PBE0-D3(BJ)": 70.9, "r²SCAN-D4": 67.9, "LC-ωPBE-D3(BJ)": 88.8, "CCSD(T)": 75.0, "ωB97M-V in C-PCM": 77.1}, {"member": "SiH₂(OH)–Si(SiH₃)₃", "ωB97M-V": 52.6, "PBE0-D3(BJ)": 53.3, "r²SCAN-D4": 50.5, "LC-ωPBE-D3(BJ)": 68.9, "ωB97M-V in C-PCM": 65.3}, {"member": "SiH₂(OH)–Si(SiH₃)₂GeH₃", "ωB97M-V": 53.6, "PBE0-D3(BJ)": 60.5, "r²SCAN-D4": 57.4, "LC-ωPBE-D3(BJ)": 78.6, "ωB97M-V in C-PCM": 66.1}, {"member": "SiH₂(OH)–Si(SiH₃)(GeH₃)₂", "ωB97M-V": 59.5, "PBE0-D3(BJ)": 66.6, "r²SCAN-D4": 63.0, "LC-ωPBE-D3(BJ)": 85.8, "ωB97M-V in C-PCM": 67.9}, {"member": "SiH₂(OH)–Si(GeH₃)₃", "ωB97M-V": 61.5, "PBE0-D3(BJ)": 66.2, "r²SCAN-D4": 65.2, "LC-ωPBE-D3(BJ)": 85.9, "ωB97M-V in C-PCM": 72.8}, {"member": "SiH₂(OH)–Ge(SiH₃)₃", "ωB97M-V": 53.2, "PBE0-D3(BJ)": 54.2, "r²SCAN-D4": 48.0, "LC-ωPBE-D3(BJ)": 65.5, "ωB97M-V in C-PCM": 66.2}, {"member": "SiH₂(OH)–Ge(GeH₃)₃", "ωB97M-V": 54.6, "PBE0-D3(BJ)": 55.5, "r²SCAN-D4": 49.2, "LC-ωPBE-D3(BJ)": 72.2, "ωB97M-V in C-PCM": 69.8}], "agreement": {"margin": 4.0, "all methods": {"on_each_member's_sign": {"agree": 9, "disagree": 0}, "on_each_pair's_order": {"agree": 22, "disagree": 0, "too_close_to_tell": 14}}, "PBE0-D3(BJ) against ωB97M-V": {"on_each_member's_sign": {"agree": 9, "disagree": 0}, "on_each_pair's_order": {"agree": 28, "disagree": 0, "too_close_to_tell": 8}, "mean_difference": 3.52, "mean_absolute_difference_as_percent_of_the_mean_size": 5.7, "mean_absolute_difference_in_changes_between_members_as_percent_of_their_mean_size": 26.8}, "r²SCAN-D4 against ωB97M-V": {"on_each_member's_sign": {"agree": 9, "disagree": 0}, "on_each_pair's_order": {"agree": 28, "disagree": 0, "too_close_to_tell": 8}, "mean_difference": -0.644, "mean_absolute_difference_as_percent_of_the_mean_size": 6.1, "mean_absolute_difference_in_changes_between_members_as_percent_of_their_mean_size": 40.0}, "LC-ωPBE-D3(BJ) against ωB97M-V": {"on_each_member's_sign": {"agree": 9, "disagree": 0}, "on_each_pair's_order": {"agree": 27, "disagree": 0, "too_close_to_tell": 9}, "mean_difference": 20.2, "mean_absolute_difference_as_percent_of_the_mean_size": 32.6, "mean_absolute_difference_in_changes_between_members_as_percent_of_their_mean_size": 48.7}, "ωB97M-V in C-PCM against ωB97M-V": {"on_each_member's_sign": {"agree": 9, "disagree": 0}, "on_each_pair's_order": {"agree": 23, "disagree": 0, "too_close_to_tell": 13}, "mean_difference": 11.6, "mean_absolute_difference_as_percent_of_the_mean_size": 18.8, "mean_absolute_difference_in_changes_between_members_as_percent_of_their_mean_size": 21.2}, "CCSD(T) against ωB97M-V": {"on_each_member's_sign": {"agree": 3, "disagree": 0}, "on_each_pair's_order": {"agree": 3, "disagree": 0}, "mean_difference": 11.5, "mean_absolute_difference_as_percent_of_the_mean_size": 15.5, "mean_absolute_difference_in_changes_between_members_as_percent_of_their_mean_size": 12.4}}}, {"quantity": "the free energy of the whole reaction with the neutral reagent, between separate molecules with no explicit water at 25 °C, in kJ/mol", "methods_and_checks": ["Each cluster is a free molecule, whose name gives the bond that breaks after a dash, or as atoms 1 and 2 of its SMILES, and one step's rate isn't a film's etch rate. The functionals' values are def2-TZVPD single points by PySCF 2.15.1, in SMD water unless another continuum is named, on B3LYP-D4's structures, which a learned potential proposed, and with B3LYP-D4's vibrations. Any CCSD(T) is Psi4 1.11's DLPNO, with MP2's correction to the basis limit and ωB97M-V's solvation. The separate reactants are the cluster alone, and the etchant with its waters, each at 1 mol/L but for water, which is pure.", "Against eight measured equilibria, ωB97M-V's net reactions are 28 kJ/mol (109%) too favourable for the four in which HF replaces a borate's OH, and 6 (47%) off on average for the rest.", "Against the NBS tables (Wagman et al., J. Phys. Chem. Ref. Data 11, Suppl. 2, 1982), ωB97M-V in SMD hydrates a lone HF 14 kJ/mol (43%) too weakly, and a water 4 kJ/mol (16%) too strongly, which by itself makes the side with HF too high."], "members": [{"member": "SiH₂(OH)–SiH₃", "ωB97M-V": -153.3, "PBE0-D3(BJ)": -130.8, "r²SCAN-D4": -148.1, "LC-ωPBE-D3(BJ)": -138.0, "CCSD(T)": -148.4, "ωB97M-V in C-PCM": -154.7}, {"member": "SiH₂(OH)–SiH₂SiH₃", "ωB97M-V": -149.0, "PBE0-D3(BJ)": -125.5, "r²SCAN-D4": -142.7, "LC-ωPBE-D3(BJ)": -133.1, "CCSD(T)": -144.2, "ωB97M-V in C-PCM": -150.9}, {"member": "SiH₂(OH)–SiH(SiH₃)₂", "ωB97M-V": -143.5, "PBE0-D3(BJ)": -119.9, "r²SCAN-D4": -137.2, "LC-ωPBE-D3(BJ)": -127.0, "CCSD(T)": -138.9, "ωB97M-V in C-PCM": -145.3}, {"member": "SiH₂(OH)–Si(SiH₃)₃", "ωB97M-V": -138.2, "PBE0-D3(BJ)": -115.4, "r²SCAN-D4": -133.1, "LC-ωPBE-D3(BJ)": -121.6, "CCSD(T)": -133.6, "ωB97M-V in C-PCM": -139.7}, {"member": "SiH₂(OH)–Si(SiH₃)₂GeH₃", "ωB97M-V": -137.3, "PBE0-D3(BJ)": -113.3, "r²SCAN-D4": -131.1, "LC-ωPBE-D3(BJ)": -120.1, "CCSD(T)": -132.6, "ωB97M-V in C-PCM": -139.6}, {"member": "SiH₂(OH)–Si(SiH₃)(GeH₃)₂", "ωB97M-V": -137.3, "PBE0-D3(BJ)": -113.4, "r²SCAN-D4": -131.2, "LC-ωPBE-D3(BJ)": -120.1, "CCSD(T)": -132.5, "ωB97M-V in C-PCM": -139.9}, {"member": "SiH₂(OH)–Si(GeH₃)₃", "ωB97M-V": -137.2, "PBE0-D3(BJ)": -113.2, "r²SCAN-D4": -131.1, "LC-ωPBE-D3(BJ)": -120.0, "CCSD(T)": -132.4, "ωB97M-V in C-PCM": -139.7}, {"member": "SiH₂(OH)–Ge(SiH₃)₃", "ωB97M-V": -123.7, "PBE0-D3(BJ)": -103.9, "r²SCAN-D4": -120.3, "LC-ωPBE-D3(BJ)": -110.8, "CCSD(T)": -119.4, "ωB97M-V in C-PCM": -125.2}, {"member": "SiH₂(OH)–Ge(GeH₃)₃", "ωB97M-V": -122.7, "PBE0-D3(BJ)": -102.9, "r²SCAN-D4": -119.7, "LC-ωPBE-D3(BJ)": -109.8, "CCSD(T)": -118.2, "ωB97M-V in C-PCM": -125.3}], "agreement": {"margin": 4.0, "all methods": {"on_each_member's_sign": {"agree": 9, "disagree": 0}, "on_each_pair's_order": {"agree": 28, "disagree": 0, "too_close_to_tell": 8}}, "PBE0-D3(BJ) against ωB97M-V": {"on_each_member's_sign": {"agree": 9, "disagree": 0}, "on_each_pair's_order": {"agree": 29, "disagree": 0, "too_close_to_tell": 7}, "mean_difference": 22.7, "mean_absolute_difference_as_percent_of_the_mean_size": 16.4, "mean_absolute_difference_in_changes_between_members_as_percent_of_their_mean_size": 15.6}, "r²SCAN-D4 against ωB97M-V": {"on_each_member's_sign": {"agree": 9, "disagree": 0}, "on_each_pair's_order": {"agree": 29, "disagree": 0, "too_close_to_tell": 7}, "mean_difference": 5.3, "mean_absolute_difference_as_percent_of_the_mean_size": 3.8, "mean_absolute_difference_in_changes_between_members_as_percent_of_their_mean_size": 11.8}, "LC-ωPBE-D3(BJ) against ωB97M-V": {"on_each_member's_sign": {"agree": 9, "disagree": 0}, "on_each_pair's_order": {"agree": 29, "disagree": 0, "too_close_to_tell": 7}, "mean_difference": 15.7, "mean_absolute_difference_as_percent_of_the_mean_size": 11.4, "mean_absolute_difference_in_changes_between_members_as_percent_of_their_mean_size": 16.3}, "CCSD(T) against ωB97M-V": {"on_each_member's_sign": {"agree": 9, "disagree": 0}, "on_each_pair's_order": {"agree": 29, "disagree": 0, "too_close_to_tell": 7}, "mean_difference": 4.67, "mean_absolute_difference_as_percent_of_the_mean_size": 3.4, "mean_absolute_difference_in_changes_between_members_as_percent_of_their_mean_size": 1.8}, "ωB97M-V in C-PCM against ωB97M-V": {"on_each_member's_sign": {"agree": 9, "disagree": 0}, "on_each_pair's_order": {"agree": 28, "disagree": 0, "too_close_to_tell": 8}, "mean_difference": -2.01, "mean_absolute_difference_as_percent_of_the_mean_size": 1.5, "mean_absolute_difference_in_changes_between_members_as_percent_of_their_mean_size": 5.0}}}]}